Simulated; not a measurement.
{"formula": "SrCa3Zn4", "space_group": "P4/mmm", "property": "Bader charges", "method": {"name": "r²SCAN, with Bader's analysis of the density", "program": "our DFT code", "known_error": "In our tests on over 100 crystals, our DFT code's and VASP's mean charges of an element differed by 0.01 e in the median, and by about 0.3 e at most, in perchlorates, where our DFT code's match a calculation with all the electrons."}, "notes": ["A Bader charge is not an oxidation state: in a salt it's usually smaller, and in an alloy it also counts how the atoms share the space.", "Our own script averages the atoms' charges, and gives any maximum of the density on a bond between two like atoms of a non-metal or metalloid to those atoms.", "Electrons between the atoms, as in an electride, count as an atom's unless the density has a maximum there."], "structure": {"cell": {"a": 5.274, "c": 7.367}, "sites": [["Sr", "1a", 0, 0, 0], ["Ca", "1b", 0, 0, 0.5], ["Ca", "1c", 0.5, 0.5, 0], ["Ca", "1d", 0.5, 0.5, 0.5], ["Zn", "4i", 0, 0.5, 0.2648]], "relaxed_in": "r²SCAN", "starting_structure": "a calculated one from the Alexandria database"}, "values": {"mean_charges_e": {"Sr": 1.22, "Ca": 1.29, "Zn": -1.27}, "mean_basin_volumes_Å3": {"Sr": 20.9, "Ca": 15.8, "Zn": 34.1}}, "ground_state": {"method": "r²SCAN", "program": "our DFT code", "energy_above_hull_meV_per_atom": 43, "magnetic_order": "none"}, "run_times": {"this_property": ["Our DFT code, r²SCAN single point with Bader charges (8 atoms, 490 k-points): 16 s on 4 vCPUs (AMD EPYC)."]}}